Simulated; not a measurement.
{"formula": "LaTi2Ga4", "space_group": "I4/mmm", "property": "electric field gradients and quadrupole couplings", "method": {"name": "r²SCAN", "program": "dft", "known_error": "In our tests on 74 crystals, none a known magnet or with a U, 83 quadrupole couplings lay typically 10% from the measured ones, but small ones can be far off, and in four salts with nearly degenerate d orbitals Fe's Mössbauer splittings were mostly 1.6 to 3 times too large."}, "notes": ["The gradients are for atoms at rest. Vzz is the tensor's principal value of largest size. A coupling is the size of eQVzz/h, for the isotope's tabulated quadrupole moment Q (Stone, IAEA, INDC(NDS)-0833, 2021).", "The gradients are those of the magnetic state, whose order, uneven filling of the orbitals or slight distortion can give a site a gradient or an asymmetry that the structure's symmetry forbids. Where it makes a site's atoms differ, the largest is given. An NQR line leaves out the hyperfine field of that order, which would split it.", "The remaining notes are on the crystal's structure and ground state.", "r²SCAN can give a metal moments that are too large, or that the real one lacks, and can choose the wrong order."], "caution": "Some of these results are doubtful; see the notes after them.", "values": {"sites": {"La": {"Vzz_1e21_V_per_m2": 7.74, "asymmetry": 0.0, "isotope": "139La", "quadrupole_coupling_size_MHz": 38.6, "highest_NQR_line_MHz": 8.26}, "Ti": {"Vzz_1e21_V_per_m2": -1.22, "asymmetry": 0.0, "isotope": "49Ti", "quadrupole_coupling_size_MHz": 7.28, "highest_NQR_line_MHz": 1.56}, "Ga": {"Vzz_1e21_V_per_m2": -6.07, "asymmetry": 0.28, "Vzz_axis": "at right angles to c", "isotope": "69Ga", "quadrupole_coupling_size_MHz": 25.1, "highest_NQR_line_MHz": 12.7}}}, "structure": {"cell": {"a": 6.842, "c": 5.628}, "sites": [["La", "2a", 0, 0, 0], ["Ti", "4d", 0, 0.5, 0.25], ["Ga", "8h", 0.309, 0.309, 0]], "relaxed_in": "r²SCAN", "starting_structure": "a calculated one from the Alexandria database"}, "ground_state": {"method": "r²SCAN", "program": "dft", "energy_above_hull_meV_per_atom": 102, "magnetic_order": "antiferromagnetic"}, "notes_on_the_results": {"notes": ["By Löwdin's projections, Ga's p orbital along the axis of Vzz holds 0.89 electrons, and the two across it 0.73 each on average. These counts move charge from anions to cations, so they compare only between sites with like neighbours, and to about 0.03 electron. In our tests an imbalance of under 0.2 electron followed the gradient poorly.", "At La and Ti, a coarser mesh of k-points may change the gradient by up to a quarter, or by 0.04 × 10²¹ V/m² where it is small."]}, "run_times": {"this_property": ["r²SCAN single point with electric field gradients, 2 runs (14 atoms, spin-polarised): 27 s (686 k-points) and 53 s (300 k-points) on 16 vCPUs.", "r²SCAN single point (14 atoms, 360 k-points, spin-polarised): 41 s on 16 vCPUs (Intel Xeon).", "Together these used 32 vCPU-minutes."]}}